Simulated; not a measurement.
{"formula": "Y2Ni4SbAs3", "space_group": "P-4m2", "property": "Mössbauer parameters", "of": {"nucleus": "121Sb"}, "method": {"name": "r²SCAN", "program": "dft", "known_error": "In our tests its isomer shifts missed 16 measured ones by 0.5 mm/s on average, and its quadrupole couplings missed 83 measured ones of various elements, three of them Sb's, by 10% in the median."}, "notes": ["The parameters are for atoms at rest. Velocities are for the γ ray of 37.13 keV. The coupling is eQVzz, for the ground level's tabulated quadrupole moment Q of −543 mb (Stone, IAEA, INDC(NDS)-0833, 2021).", "The isomer shift is against InSb, from the density at the nucleus by a straight line that is fitted to the measured shifts of 16 sites. In our tests that line put InSb itself at +0.47 mm/s, and not at zero. How well it ranks similar crystals hasn't been tested.", "Spin–orbit coupling is left out, which can move the gradients at and beside Sb. In our tests it moved some heavy elements' by next to nothing, and Bi's in Bi₂Se₃ by over half."], "values": {"sites": {"Sb": {"isomer_shift_mm_per_s": 0.58, "quadrupole_coupling_mm_per_s": 8.19, "Vzz_1e21_V_per_m2": -18.7, "asymmetry": 0, "Vzz_axis": "along c"}}}, "structure": {"cell": {"a": 4.139, "c": 9.756}, "sites": [["Y", "2g", 0, 0.5, 0.2288], ["Ni", "1a", 0, 0, 0], ["Ni", "1b", 0.5, 0.5, 0], ["Ni", "2g", 0, 0.5, 0.638], ["Sb", "1c", 0.5, 0.5, 0.5], ["As", "1d", 0, 0, 0.5], ["As", "2g", 0, 0.5, 0.874]], "relaxed_in": "r²SCAN", "starting_structure": "a calculated one from the Alexandria database"}, "ground_state": {"method": "r²SCAN", "program": "dft", "energy_above_hull_meV_per_atom": 126, "magnetic_order": "none"}, "notes_on_the_results": {"notes": ["By Löwdin's projections, Sb's valence shell holds 1.59 s and 3.49 p electrons, of which the p orbital along the axis of Vzz holds 1.34 electrons, and the two across it 1.07 each on average. These counts move charge from anions to cations, so they compare only between sites with like neighbours, and to about 0.03 electron. In our tests such counts followed large changes of a gradient, but not always those of about 10%. In a few test crystals an s electron was worth about −19 mm/s of shift, and a p electron +1."]}, "run_times": {"this_property": ["r²SCAN single point with electric field gradients (10 atoms, 2,352 k-points): 38 s on 16 vCPUs (AMD EPYC).", "r²SCAN single point with electric field gradients (10 atoms, 1,152 k-points): 2.0 min on 4 vCPUs (Intel Xeon).", "r²SCAN single point (10 atoms, 576 k-points): 54 s on 4 vCPUs (AMD EPYC).", "Together these used 22 vCPU-minutes."]}}